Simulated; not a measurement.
{"formula": "Hf5RuZn4", "space_group": "P4/mmm", "property": "plasma frequency and Fermi velocity", "method": {"name": "r²SCAN", "program": "The DFT code and BoltzTraP2 26.3.1", "known_error": "In our tests on 28 metals, its plasma frequencies missed the measured ones by 13% in the median and were mostly too high, most of all in the magnets Fe and FeSn, at 1.7 and 2.6 times the measured."}, "notes": ["BoltzTraP2 interpolated the bands from 1965 irreducible k-points. The sums over the Fermi surface are at 300 K, without spin–orbit coupling. The plasma frequency is Drude's, unscreened. All electrons are taken to have one mean free path λ, which isn't calculated. Correlations that make electrons heavier are left out."], "values": {"plasma_frequency_eV": 2.15, "rms_fermi_velocity_1e5_m_per_s": 3.44, "resistivity_times_mean_free_path_1e-16_ohm_m2": 39.2, "lowest_plasma_frequency_eV": 2.08, "highest_plasma_frequency_eV": 2.19, "resistivity_times_mean_free_path_along_best_axis_1e-16_ohm_m2": 39.2, "resistivity_times_mean_free_path_along_worst_axis_1e-16_ohm_m2": 39.4}, "structure": {"cell": {"a": 3.262, "c": 16.421}, "sites": [["Hf", "1a", 0, 0, 0], ["Hf", "2g", 0, 0, 0.2007], ["Hf", "2g", 0, 0, 0.4027], ["Ru", "1d", 0.5, 0.5, 0.5], ["Zn", "2h", 0.5, 0.5, 0.1002], ["Zn", "2h", 0.5, 0.5, 0.3005]], "relaxed_in": "r²SCAN", "starting_structure": "a calculated one from the Alexandria database"}, "ground_state": {"method": "r²SCAN", "program": "dft", "energy_above_hull_meV_per_atom": 20, "magnetic_order": "none"}, "notes_on_the_results": {"notes": ["The plasma frequency is 2.19 eV in the ab plane and 2.08 along c, with a root mean square of 2.15. On their own k-mesh, these sums have 0.26 states per eV and atom at the Fermi level.", "The resistivity times λ is 39.2 × 10⁻¹⁶ Ω m² in the ab plane and 39.4 along c, with a harmonic mean of 39.2."]}, "run_times": {"this_property": ["r²SCAN single point with band energies (10 atoms, 288 k-points, bands at 56 k-points): 22 s on 4 vCPUs (AMD EPYC).", "r²SCAN single point with band energies, 9 runs (10 atoms, 288 k-points): from 11 s (bands at 128 k-points) to 30 s (bands at 982 k-points) on 16 vCPUs (AMD EPYC), summing to 3.6 min.", "BoltzTraP2, band interpolation and Boltzmann transport, 5 runs (10 atoms): from 3 s (7 bands, 56 irreducible k-points) to 28 s (8 bands, 1,965 irreducible k-points) on 4 vCPUs (AMD EPYC), summing to 44 s.", "Together these used 63 vCPU-minutes."]}}